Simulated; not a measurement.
{"material": "amorphous SiO₂/largely crystalline HfO₂ with an oxide layer of 75% P and 25% Nd", "family": "dipole layers between amorphous silica and largely crystalline hafnia", "design": {"dopant": "P", "codopant": "Nd", "share": 25}, "added_cations_1e14_per_cm2": {"Nd": 1.81, "P": 5.44}, "method": "Learned potentials made this structure. NEP89 quenched the two films, and PET-MAD relaxed them, and then, with every mass set to 25 u, melted the middle of the stack at 5000 K, held it at 3200 K for 4.5 ps, cooled it to 1400 K in 9 ps and then to 100 K, and relaxed it. r²SCAN in our DFT code at 500 eV (PAW, Γ point, dipole correction) then relaxed it for up to 12 steps, towards 0.12 eV/Å. Atoms tagged 0 stayed where the potentials put them, and those tagged 2 moved as one body. The undoped stacks' and crystalline oxides' values were calculated beforehand in our DFT code, with the same PAW files. A threshold shift is the vacuum step of a blank, which is the same stack with a layer of HfO₂, less this stack's. The learned potential is poor for open 4f shells, so it melted La in place of Nd, and only the DFT relaxation tells the two apart. There Nd is trivalent, with its 4f electrons held in the core, so their levels are left out of the gap. In trials with P alone, no chain of bonds joined the silica to the hafnia in 3 of 16 cells. The shift of such a cell is that of two separate faces with the oxide between them, and not of a bonded gate stack.", "check_against_measurements": "This method missed its check: for six elements, differences between mean shifts were 0.32 V off, where 0.25 was allowed and predicting no change gives 0.44. That supports a large change's direction, and not its size. The other quantities are unchecked. No measured shift was compared for Nd. No measured shift was compared for P.", "limits": "There is no silicon channel, gate metal or fixed charge, and the layer was put at the interface by hand. The potentials have no explicit long-range electrostatics. PET-MAD's energies favour large dipoles more than r²SCAN's do, so it probably exaggerates differences between layers. The slab's free faces can set its gap. The melt's height is fixed by an assumed volume for each oxide, which the added thickness mostly repeats.", "note": "This is one small glass. Its step scatters from glass to glass by 0.6 to 1.2 V, depending on the layer, so only the mean of many is a prediction. A state's shares are as our DFT code divides it among the atoms, and another division would give other shares.", "caution": "Some of these results are doubtful; see the notes after them.", "zero_of_the_shifts": "The blank only adds HfO₂ to HfO₂, which should shift nothing, yet its vacuum step lies 0.26 ± 0.05 V from that of the stack with no layer, for an unknown cause. So the zero of these shifts is unsure by about that much, and those from the blank were mostly more negative than the measured ones.", "threshold_shift_of_all_cells_V": {"mean": -0.706, "standard_error": 0.099, "cells": 126, "mean_from_the_stack_with_no_layer": -0.432}, "r2SCAN": {"vacuum_step_hafnia_less_silica_eV": -1.677, "slab_gap_eV": 4.192, "highest_filled_state_shares": {"Si": 0.0, "O": 0.96, "Hf": 0.03, "Nd": 0.01, "P": 0.0}, "lowest_empty_state_shares": {"Si": 0.0, "O": 0.38, "Hf": 0.62, "Nd": 0.0, "P": 0.0}, "threshold_shift_V": 0.204, "largest_force_left_eV_per_angstrom": 0.069, "dopants": {"Nd": {"effective_coordination_number": 5.98, "oxygen_bond_angstrom": 2.384, "share_of_its_oxygens_on_Si": 0.0, "share_of_its_oxygens_on_Hf": 0.62}, "P": {"effective_coordination_number": 3.72, "oxygen_bond_angstrom": 1.526, "share_of_its_oxygens_on_Si": 0.27, "share_of_its_oxygens_on_Hf": 0.32}}, "Si_O_Si_bridges": 45, "oxygens_on_one_Si": 6, "O_O_bonds": 0}, "structure_from_the_learned_potentials": {"cell_angstrom": [10.5, 10.5, 30.0], "elements": "Si Si O O O O O Si O O Si O O O Si O O O Si O O Si Si O O O O Si O O O O Si O Si O Si O Si O O O O O Si O Si Si Si O O Si Si O O O O O O Si O O O O O Si O Si Si O Si O O O O Hf O Hf Hf Hf O O O O O O Hf Hf Hf O O O Hf Hf Hf O O O O O Hf O O O O Hf Hf O O Hf O Hf O O O Hf Hf O O O Hf Hf O O Hf O Hf Hf O Hf O Hf O O O O O O O O O O O O Nd O P O O P O O O O Nd P P O O O O P O O O O O O O P", "tags": "00011101010000001100100100011011000111101101111110000000010110110001011022212212211211211212211211212222111122221212121212111122212211111111222211111111111111111111111111", "positions_angstrom": [[7.484, 8.54, 6.105], [7.099, 0.85, 6.094], [1.597, 6.34, 5.763], [5.331, 0.521, 11.809], [5.981, 2.41, 13.719], [8.135, 0.279, 11.542], [4.735, 9.194, 8.772], [1.813, 9.198, 11.512], [6.748, 2.186, 5.227], [10.14, 1.864, 11.128], [2.865, 2.581, 6.23], [6.34, 3.605, 7.338], [8.898, 7.745, 6.152], [1.711, 3.65, 5.793], [1.023, 4.974, 6.404], [5.766, 0.5, 6.993], [2.494, 5.066, 12.2], [8.006, 5.833, 12.408], [5.43, 6.338, 5.869], [4.28, 2.982, 5.59], [6.712, 2.474, 10.781], [6.027, 9.98, 8.244], [9.657, 0.68, 7.924], [10.061, 4.465, 9.837], [5.428, 6.012, 7.484], [2.886, 7.628, 7.72], [1.308, 4.886, 8.006], [2.704, 3.693, 13.036], [1.282, 6.355, 10.303], [9.919, 5.189, 6.213], [6.628, 0.263, 9.489], [5.534, 4.389, 12.132], [6.574, 5.019, 8.121], [10.076, 2.051, 8.718], [5.82, 3.424, 5.797], [1.721, 3.061, 10.037], [6.704, 0.85, 10.981], [3.252, 2.351, 12.312], [1.492, 6.314, 11.898], [6.456, 7.503, 5.439], [3.512, 1.152, 10.055], [0.123, 6.073, 12.715], [7.07, 8.876, 7.653], [1.94, 7.801, 12.339], [5.772, 3.762, 10.63], [6.556, 4.872, 9.734], [9.278, 5.708, 13.456], [3.76, 0.93, 11.653], [9.644, 0.291, 10.864], [3.097, 2.569, 7.83], [2.08, 8.963, 5.634], [1.762, 10.338, 6.464], [2.645, 7.499, 6.115], [8.332, 1.097, 7.114], [2.472, 10.2, 7.908], [7.482, 9.965, 5.293], [10.321, 6.966, 8.163], [2.414, 8.85, 10.058], [4.007, 6.961, 5.426], [0.436, 5.709, 9.114], [2.8, 10.276, 12.22], [2.395, 1.121, 5.709], [9.511, 10.282, 9.289], [4.342, 3.585, 9.909], [0.201, 0.15, 6.793], [9.241, 6.435, 7.042], [7.943, 5.784, 7.733], [0.106, 2.906, 9.945], [3.154, 8.936, 8.642], [0.282, 9.799, 11.51], [3.14, 2.599, 9.42], [5.884, 4.93, 5.141], [5.648, 4.162, 22.842], [5.651, 7.663, 22.836], [8.176, 0.669, 23.037], [8.248, 0.664, 20.44], [8.173, 7.667, 23.034], [4.392, 0.662, 24.42], [5.223, 0.672, 20.751], [9.642, 4.165, 24.432], [2.922, 7.659, 23.027], [1.457, 4.758, 20.27], [9.444, 5.853, 21.515], [0.401, 0.675, 22.838], [6.996, 3.957, 19.035], [6.498, 0.913, 19.144], [4.393, 4.16, 24.425], [4.076, 6.082, 18.244], [0.638, 0.68, 20.531], [5.682, 2.414, 24.8], [2.717, 4.592, 17.919], [0.398, 4.163, 22.849], [9.642, 7.666, 24.421], [7.843, 5.973, 18.493], [10.16, 4.187, 20.796], [3.242, 2.408, 24.854], [1.731, 9.556, 21.244], [6.915, 2.22, 21.258], [0.434, 9.417, 24.783], [5.962, 6.861, 18.65], [1.81, 9.413, 23.316], [0.4, 7.661, 22.838], [2.926, 0.666, 23.029], [3.243, 9.41, 24.841], [8.855, 6.732, 14.642], [9.722, 7.738, 20.933], [5.888, 3.991, 20.77], [9.486, 4.926, 18.998], [8.492, 5.92, 24.853], [9.645, 0.666, 24.423], [5.653, 0.673, 22.84], [1.806, 2.413, 23.328], [9.529, 9.771, 21.173], [5.682, 9.414, 24.787], [2.72, 7.467, 17.93], [7.058, 5.915, 23.325], [2.784, 3.372, 19.656], [8.174, 4.166, 23.046], [9.565, 2.175, 20.872], [3.244, 5.915, 24.851], [5.887, 7.748, 20.514], [7.061, 9.417, 23.324], [0.708, 7.559, 19.685], [9.58, 0.446, 18.978], [6.581, 2.443, 17.789], [4.424, 4.618, 19.653], [4.391, 7.66, 24.415], [1.806, 5.91, 23.328], [8.495, 9.416, 24.852], [2.583, 8.464, 19.709], [0.432, 5.917, 24.799], [7.058, 2.416, 23.33], [8.042, 7.577, 19.819], [5.42, 3.487, 16.473], [4.421, 9.489, 20.14], [1.847, 0.861, 16.558], [6.553, 5.878, 21.199], [3.936, 7.059, 20.23], [6.802, 9.637, 21.174], [1.737, 2.271, 21.194], [8.494, 2.415, 24.859], [5.682, 5.914, 24.792], [0.434, 2.412, 24.802], [2.922, 4.162, 23.043], [0.81, 5.817, 17.684], [6.288, 7.416, 11.406], [5.448, 3.753, 13.567], [4.845, 5.921, 16.311], [8.981, 7.022, 17.156], [5.899, 4.879, 16.023], [9.08, 9.029, 15.646], [4.362, 2.466, 20.796], [10.115, 1.948, 14.767], [1.275, 2.126, 18.687], [9.851, 0.56, 16.608], [0.028, 3.38, 14.717], [7.657, 6.936, 11.355], [0.5, 7.336, 15.812], [8.792, 7.36, 10.543], [1.964, 10.344, 18.86], [0.266, 4.11, 16.002], [2.259, 1.115, 17.966], [6.19, 4.848, 14.464], [3.645, 1.687, 18.31], [9.393, 4.159, 13.909], [3.966, 4.012, 14.035], [8.084, 1.955, 16.87], [7.238, 5.178, 16.658], [1.323, 3.451, 13.82], [9.52, 7.6, 15.802]]}, "structure_after_r2SCAN": {"cell_angstrom": [10.5, 10.5, 30.0], "elements": "Si Si O O O O O Si O O Si O O O Si O O O Si O O Si Si O O O O Si O O O O Si O Si O Si O Si O O O O O Si O Si Si Si O O Si Si O O O O O O Si O O O O O Si O Si Si O Si O O O O Hf O Hf Hf Hf O O O O O O Hf Hf Hf O O O Hf Hf Hf O O O O O Hf O O O O Hf Hf O O Hf O Hf O O O Hf Hf O O O Hf Hf O O Hf O Hf Hf O Hf O Hf O O O O O O O O O O O O Nd O P O O P O O O O Nd P P O O O O P O O O O O O O P", "tags": "00011101010000001100100100011011000111101101111110000000010110110001011022212212211211211212211211212222111122221212121212111122212211111111222211111111111111111111111111", "positions_angstrom": [[7.484, 8.54, 6.105], [7.099, 0.85, 6.094], [1.597, 6.34, 5.763], [5.351, 0.482, 11.799], [6.129, 2.337, 13.659], [8.155, 0.264, 11.538], [4.735, 9.194, 8.772], [1.827, 9.182, 11.517], [6.748, 2.186, 5.227], [10.164, 1.848, 11.124], [2.865, 2.581, 6.23], [6.34, 3.605, 7.338], [8.898, 7.745, 6.152], [1.711, 3.65, 5.793], [1.023, 4.974, 6.404], [5.766, 0.5, 6.993], [2.662, 5.056, 12.232], [8.186, 5.804, 12.723], [5.43, 6.338, 5.869], [4.28, 2.982, 5.59], [6.728, 2.448, 10.754], [6.027, 9.98, 8.244], [9.657, 0.68, 7.924], [10.068, 4.453, 9.837], [5.428, 6.012, 7.484], [2.886, 7.628, 7.72], [1.308, 4.886, 8.006], [2.879, 3.704, 13.104], [1.347, 6.285, 10.31], [9.919, 5.189, 6.213], [6.646, 0.248, 9.485], [5.701, 4.381, 12.169], [6.574, 5.019, 8.121], [10.076, 2.051, 8.718], [5.82, 3.424, 5.797], [1.734, 3.054, 10.039], [6.721, 0.83, 10.98], [3.339, 2.344, 12.354], [1.604, 6.259, 11.901], [6.456, 7.503, 5.439], [3.528, 1.155, 10.068], [0.283, 5.905, 12.745], [7.07, 8.876, 7.653], [1.96, 7.778, 12.333], [5.808, 3.756, 10.643], [6.564, 4.858, 9.726], [9.533, 5.633, 13.666], [3.788, 0.919, 11.665], [9.663, 0.28, 10.862], [3.097, 2.569, 7.83], [2.08, 8.963, 5.634], [1.762, 10.338, 6.464], [2.645, 7.499, 6.115], [8.332, 1.097, 7.114], [2.472, 10.2, 7.908], [7.482, 9.965, 5.293], [10.321, 6.966, 8.163], [2.421, 8.839, 10.058], [4.007, 6.961, 5.426], [0.441, 5.703, 9.125], [2.807, 10.272, 12.219], [2.395, 1.121, 5.709], [9.526, 10.275, 9.285], [4.355, 3.584, 9.957], [0.201, 0.15, 6.793], [9.241, 6.435, 7.042], [7.943, 5.784, 7.733], [0.12, 2.899, 9.946], [3.154, 8.936, 8.642], [0.295, 9.778, 11.506], [3.159, 2.603, 9.429], [5.884, 4.93, 5.141], [6.206, 3.799, 23.029], [6.208, 7.299, 23.023], [8.733, 0.305, 23.224], [8.785, 0.337, 20.561], [8.73, 7.304, 23.22], [4.949, 0.299, 24.607], [5.774, 0.285, 20.969], [10.199, 3.801, 24.618], [3.479, 7.296, 23.214], [1.936, 4.41, 20.485], [9.971, 5.519, 21.745], [0.959, 0.312, 23.025], [7.337, 3.57, 19.084], [6.998, 0.531, 19.353], [4.951, 3.797, 24.612], [4.551, 5.745, 18.466], [1.185, 0.339, 20.712], [6.239, 2.051, 24.986], [3.184, 4.284, 18.141], [0.955, 3.799, 23.036], [10.199, 7.302, 24.607], [8.308, 5.603, 18.6], [10.641, 3.857, 21.005], [3.8, 2.045, 25.041], [2.266, 9.205, 21.433], [7.46, 1.882, 21.438], [0.991, 9.054, 24.97], [6.463, 6.482, 18.851], [2.368, 9.05, 23.502], [0.957, 7.298, 23.025], [3.483, 0.302, 23.216], [3.8, 9.047, 25.028], [9.314, 6.72, 14.846], [10.228, 7.397, 21.12], [6.396, 3.634, 20.923], [9.938, 4.585, 19.207], [9.05, 5.557, 25.04], [10.203, 0.303, 24.61], [6.21, 0.309, 23.027], [2.364, 2.049, 23.515], [10.078, 9.446, 21.297], [6.239, 9.05, 24.974], [3.206, 7.132, 18.144], [7.615, 5.552, 23.512], [3.279, 3.05, 19.85], [8.731, 3.802, 23.232], [10.115, 1.822, 21.064], [3.801, 5.552, 25.038], [6.44, 7.386, 20.7], [7.618, 9.054, 23.51], [1.213, 7.216, 19.875], [10.138, 0.164, 19.111], [6.77, 2.007, 17.924], [4.854, 4.338, 19.962], [4.948, 7.296, 24.602], [2.363, 5.546, 23.514], [9.052, 9.052, 25.038], [3.123, 8.146, 19.899], [0.99, 5.554, 24.986], [7.615, 2.053, 23.517], [8.557, 7.194, 19.996], [5.868, 3.241, 16.539], [4.98, 9.126, 20.322], [2.25, 0.486, 16.741], [7.095, 5.495, 21.375], [4.45, 6.744, 20.436], [7.368, 9.274, 21.366], [2.302, 1.906, 21.381], [9.052, 2.052, 25.046], [6.239, 5.55, 24.979], [0.991, 2.049, 24.989], [3.48, 3.798, 23.229], [1.287, 5.572, 17.958], [6.449, 7.318, 11.676], [5.643, 3.704, 13.594], [5.256, 5.659, 16.517], [9.503, 6.717, 17.374], [6.309, 4.647, 16.13], [9.74, 8.844, 16.049], [4.91, 2.072, 20.863], [10.466, 1.891, 15.006], [1.831, 1.801, 18.85], [10.274, 0.433, 16.798], [0.325, 3.337, 14.957], [7.812, 6.829, 11.603], [1.03, 7.004, 16.049], [8.906, 7.157, 10.7], [2.598, 10.056, 19.067], [0.614, 4.007, 16.262], [2.786, 0.792, 18.097], [6.455, 4.701, 14.543], [4.193, 1.395, 18.288], [9.643, 4.114, 14.219], [4.173, 3.993, 14.076], [8.288, 1.522, 17.036], [7.674, 4.984, 16.693], [1.555, 3.492, 13.986], [10.076, 7.376, 16.077]]}, "notes_on_the_results": {"known_limit": "Where our DFT code holds a lanthanide's 4f shell in the core, it uses pslibrary's PAW files with an added f projector. That projector was set by agreement with VASP, so a repeat in VASP isn't wholly independent. "}, "run_times": ["melt and quench of 2 cells with the learned potential PET-MAD, 64 runs (170 atoms): 2,519 to 5,143 s each on 4 vCPUs (AMD EPYC, Intel Xeon).", "r²SCAN relaxation in our DFT code, 127 runs (170 atoms): 147 to 1,183 s each on 16 vCPUs (AMD EPYC, Intel Xeon).", "HSE06 single point in our DFT code, 4 runs (170 atoms): 701 to 963 s each on 16 vCPUs (Intel Xeon).", "r²SCAN relaxation in our DFT code (170 atoms): 905 s on 16 vCPUs (Intel Xeon)."]}